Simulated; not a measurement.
{"formula": "Zr3Rh3Zn2", "space_group": "P6_3/mcm", "property": "electric field gradients and quadrupole couplings", "method": {"name": "r²SCAN", "program": "dft", "known_error": "In our tests on 74 crystals, 83 quadrupole couplings of various elements lay typically 10% from the measured ones, and within 25% four times in five, though small ones can be far off."}, "notes": ["The gradients are for atoms at rest. Vzz is the tensor's principal value of largest size. A coupling is the size of eQVzz/h, for the isotope's tabulated quadrupole moment Q (Stone, IAEA, INDC(NDS)-0833, 2021)."], "caution": "Some of these results are doubtful; see the notes after them.", "structure": {"cell": {"a": 7.755, "c": 5.254}, "sites": [["Zr", "6g", 0.2569, 0, 0.25], ["Rh", "6g", 0.6058, 0, 0.25], ["Zn", "4d", "1/3", "2/3", 0]], "relaxed_in": "r²SCAN", "starting_structure": "a calculated one from the Alexandria database"}, "values": {"sites": {"Zr": {"Vzz_1e21_V_per_m2": 5.01, "asymmetry": 0.26, "isotope": "91Zr", "quadrupole_coupling_size_MHz": 21.3, "highest_NQR_line_MHz": 6.31}, "Rh": {"Vzz_1e21_V_per_m2": 4.22, "asymmetry": 0.31}, "Zn": {"Vzz_1e21_V_per_m2": 0.56, "asymmetry": 0.0, "Vzz_axis": "along c (towards a neighbouring Zn)", "isotope": "67Zn", "quadrupole_coupling_size_MHz": 1.65, "highest_NQR_line_MHz": 0.495}}}, "ground_state": {"method": "r²SCAN", "program": "dft", "energy_above_hull_meV_per_atom": 99, "magnetic_order": "none"}, "notes_on_the_results": {"notes": ["At Zn, a coarser mesh of k-points changes the gradient by 7%.", "At Zr and Rh, a coarser mesh of k-points may change the gradient by up to a quarter, or by 0.04 × 10²¹ V/m² where it is small."]}, "run_times": {"this_property": ["r²SCAN single point with electric field gradients (16 atoms, 768 k-points): 26 s on 16 vCPUs (Intel Xeon).", "r²SCAN single point with electric field gradients (16 atoms, 490 k-points): 71 s on 4 vCPUs (Intel Xeon).", "Together these used 12 vCPU-minutes."]}}